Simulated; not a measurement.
{"formula": "Hf3ZrC4", "space_group": "Pm-3m", "property": "band gap", "method": {"name": "HSE06, without phonons or spin–orbit coupling", "program": "dft", "known_error": "In our tests HSE06 closed several narrow gaps, of up to 0.3 eV, and an optical one of 0.75 eV. A zero can also be false where the real crystal has a lower symmetry."}, "structure": {"cell": {"a": 4.658}, "sites": [["Hf", "3c", 0, 0.5, 0.5], ["Zr", "1a", 0, 0, 0], ["C", "1b", 0.5, 0.5, 0.5], ["C", "3d", 0.5, 0, 0]], "relaxed_in": "r²SCAN", "starting_structure": "a calculated one from the Alexandria database"}, "values": {"band_gap_eV": 0.0}, "ground_state": {"method": "r²SCAN", "program": "dft", "energy_above_hull_meV_per_atom": 4, "band_gap_eV": 0.0, "band_gap_with_spin_orbit_eV": 0.0, "magnetic_order": "none"}, "run_times": {"this_property": ["HSE06 single point with band energies (8 atoms, 128 k-points, bands at 2 k-points): 33 s on 16 vCPUs (AMD EPYC)."]}}